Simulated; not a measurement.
{"step": "cyclo[C(C(CH3)2)CHCHC(CH3)CHCH]* + O* → cyclo[C(C(CH2)(CH3))CHCHC(CH3)CHCH]* + OH*", "face": "Ru(10-11)", "about": "Part of a network of reactions for the thermal atomic layer deposition of Ru on itself. The slab was cut from the crystal at rev-vdW-DF2's lattice (a = 2.711, c = 4.276 Å), and is 6.5 Å thick, with its lowest 50% of atoms held. In rev-vdW-DF2 its surface energy is 10% above that of the lowest face that was tried, (0001). In rev-vdW-DF2's tests of this slab with Cl, CO and an adatom, a finer k-mesh than the energies' moved an energy of adsorption by up to 0.02 eV (1.0%), a wider cell (where the site was the same) by 0.008 eV (0.4%), and more held layers by 0.09 eV (4.8%), where the percentages are of those energies' mean size.", "method": "Plane-wave PAW DFT in our DFT code. rev-vdW-DF2 made the structures and vibrations, from starts that learned potentials proposed, and r²SCAN+rVV10, optB88-vdW and RPBE are single points on those structures. optB88-vdW is close kin to rev-vdW-DF2, so their agreement shows little, and RPBE has no dispersion, so it binds large fragments too weakly. A star marks what is adsorbed. Each fragment is alone in its cell on a clean face, where a film that grows is crowded and rough. Energies are electronic, with no zero-point energy unless they say so. The slab is Ru96, with its lowest 48 atoms held, in a cell of 1.59 nm² by 25 Å, with a dipole correction. Its k-mesh is 2×2 shifted for structures and 2×2 shifted for energies, which are extrapolated from a Gaussian smearing of 0.2 eV. Each energy had a search for lower electronic states. rev-vdW-DF2's also tested for a magnet, and the other methods have spin only where it found one. Wavenumbers are with the slab held still, so by the reduced mass the stretch of a bond to one of its atoms is too low, by up to about half where that atom is much the lighter. Reactants and products are each at their lowest found, and apart, from runs that aren't among those timed here. Atoms count as bonded within 1.22 times the sum of their covalent radii plus 0.1 Å, and hollows of different stacking aren't told apart.", "search": "The learned potential PET-MAD began 18 scans and 40 guesses with the bonds half made, and refined the lowest, which it also tried at 24 other places. Another learned potential climbed from 32 copies of the lowest tops. DFT tried 4 of the lowest paths, and a lower one may exist. Moves between sites and conformers are taken to be faster than the step. One calculator jumped between all these structures, which is the likely cause of any warning on its trajectory's energy.", "known_errors": ["Against 15 barriers of small molecules on Ru, Rh, Ir and NiAl, derived from measurements (three are those of functionals that match molecular beams, one of them RPBE), the mean absolute error was 0.41 eV (46% of the mean size) in rev-vdW-DF2, 0.50 (55%) in r²SCAN+rVV10, 0.35 (39%) in optB88-vdW and 0.16 (18%) in RPBE. On average rev-vdW-DF2 put the 7 from the gas 0.56 eV (77%) too low, the 5 splittings on the surface 0.29 eV (31%) too low and the 3 recombinations 0.28 eV (22%) too high. In rev-vdW-DF2, 29 differences between them of over 0.2 eV (0.87 on average) were 58% off, and 86% had the right sign. So rev-vdW-DF2 missed our pass mark (0.2 eV and 25%, with differences under 50% off and 85% right in sign). RPBE met it. Trends between faces are barely tested. No measured case had a halogen, a precursor or a large ligand, or was on Mo or a silicide.", "A random 162 steps were searched again on PET-MAD alone, about three times as hard and from another seed. In rev-vdW-DF2 its top was over 0.1 eV lower (about 14% of a typical barrier) in 24, and that much higher in 11. Only 10 of the lower ones were converged saddles that lead to the products, and those were at most 0.5 eV lower.", "As a test of the program alone, VASP made r²SCAN+rVV10 single points on the same structures for 1099 steps of smaller fragments without spin. Its barriers differed from our DFT code's by a mean 0.004 eV (0.6% of their mean size), and by at most 0.03."], "outcome": "The top is a saddle that was converged on DFT's forces, with a negative curvature along its mode. DFT relaxations from its two sides gave the structures before and after it. Those could stop at 0.05 eV/Å, so either may be a shelf and no true minimum.", "top_above_the_reactants_eV": {"rev-vdW-DF2": 1.17, "r²SCAN+rVV10": 1.17, "optB88-vdW": 1.26, "RPBE": 1.37, "range": "0.20 eV, 16% of their mean size (0.09 eV without RPBE)"}, "reaction_energy_eV": {"rev-vdW-DF2": -0.05, "r²SCAN+rVV10": -0.16, "optB88-vdW": 0.03, "RPBE": 0.11, "range": "0.27 eV, of values near zero (0.19 eV without RPBE)", "signs": "differ, but only by RPBE's"}, "rates": {"about": "By transition-state theory, at kT/h over the highest in free energy of the top and the two sides, with no tunnelling, diffusion or count of equivalent paths. Where two fragments meet, a constant is per site, and is to be multiplied by both coverages. The adsorbate's atoms vibrate harmonically on a rigid slab, with imaginary modes and those under 50 cm⁻¹ raised to that, which understates the entropy of what is loosely bound.", "°C": [200, 300, 400], "forward": {"rev-vdW-DF2_zero_point_change_to_the_top_eV": -0.15, "rev-vdW-DF2_prefactor_over_the_top_at_300_°C_per_s": "2.0e+12", "log10_rate_constant_per_s": {"rev-vdW-DF2": [1.5, 3.4, 4.7], "r²SCAN+rVV10": [1.4, 3.4, 4.7], "optB88-vdW": [0.4, 2.5, 4.0], "RPBE": [-0.8, 1.5, 3.2], "range": [2.3, 1.9, 1.5], "range_without_RPBE": [1.1, 0.9, 0.7]}}, "backward": {"rev-vdW-DF2_zero_point_change_to_the_top_eV": -0.13, "rev-vdW-DF2_prefactor_over_the_top_at_300_°C_per_s": "2.5e+12", "log10_rate_constant_per_s": {"rev-vdW-DF2": [0.8, 2.8, 4.2], "r²SCAN+rVV10": [-0.4, 1.9, 3.4], "optB88-vdW": [0.6, 2.7, 4.1], "RPBE": [0.3, 2.4, 3.9], "range": [1.2, 0.9, 0.8], "range_without_RPBE": [1.2, 0.9, 0.8]}}}, "in_rev-vdW-DF2": {"apart": {"cyclo[C(C(CH3)2)CHCHC(CH3)CHCH]*": "C to 1 Ru (×6)", "O*": "O to 3 Ru", "cyclo[C(C(CH2)(CH3))CHCHC(CH3)CHCH]*": "C to 2 Ru; C to 1 Ru (×6)", "OH*": "O to 3 Ru"}, "along_the_path": {"before": {"eV_against_the_top_on_the_structures_mesh": -0.42, "parting_C12–H15_Å": 1.2, "forming_H15–O24_Å": 2.29, "bonded": "C to 1 Ru (×8); H to 1 Ru; O to 2 Ru"}, "top": {"eV_against_the_top_on_the_structures_mesh": 0.0, "parting_C12–H15_Å": 1.39, "forming_H15–O24_Å": 1.34, "bonded": "C to 1 Ru (×8); O to 2 Ru"}, "after": {"eV_against_the_top_on_the_structures_mesh": -0.67, "parting_C12–H15_Å": 2.22, "forming_H15–O24_Å": 0.98, "bonded": "C to 1 Ru (×8); O to 2 Ru"}}, "at_the_top": {"bonds_to_the_slab_Å": {"C5–Ru(s)": [2.26], "C6–Ru(s)": [2.16], "C8–Ru(s)": [2.33], "C10–Ru(s)": [2.46], "C11–Ru(s)": [2.15], "C12–Ru(s)": [2.32], "C20–Ru(s)": [2.15], "C22–Ru(s)": [2.32], "O24–Ru(s)": [1.96, 1.99]}, "own_bonds_Å": {"C1–C5": 1.51, "C5–C6": 1.47, "C6–C8": 1.46, "C8–C10": 1.44, "C10–C11": 1.47, "C11–C12": 1.47, "C12–H15": 1.39, "C11–C16": 1.51, "C10–C20": 1.47, "C5–C22": 1.43, "C20–C22": 1.46}, "bader_charge_e": -1.19, "bader_charges_e": {"C1": 0.03, "C5": -0.07, "C6": -0.13, "C8": -0.12, "C10": -0.07, "C11": -0.09, "C12": -0.21, "C16": -0.03, "C20": -0.12, "C22": -0.11, "O24": -0.91}, "work_function_eV": {"clean": 5.2, "with_it": 4.31}, "d_band_centre_of_the_bonded_atoms_when_clean_eV": -1.38, "largest_move_of_a_slab_atom_Å": 0.24, "wavenumbers_cm-1": "1424i 68 82 119 170 199 207 236 263 269 305 310 312 328 354 371 385 431 449 469 492 525 567 580 618 640 660 725 758 801 811 831 856 880 936 948 959 994 997 1024 1051 1114 1133 1175 1218 1251 1266 1281 1314 1334 1339 1353 1368 1372 1402 1418 1421 1426 1437 1493 2523 2895 2906 2958 2962 3000 3009 3019 3023 3046 3054 3076", "structure_Å": "C1 0.00 0.00 3.01; H2 -1.06 0.10 2.71; H3 0.48 0.98 2.89; H4 0.02 -0.28 4.08; C5 0.70 -1.06 2.20; C6 0.05 -2.37 2.09; H7 -0.90 -2.47 2.64; C8 0.85 -3.58 1.97; H9 0.37 -4.50 2.31; C10 2.29 -3.53 1.95; C11 3.09 -4.75 2.13; C12 4.52 -4.64 2.43; H13 4.95 -5.56 2.83; H14 4.82 -3.77 3.02; H15 5.52 -4.25 1.55; C16 2.41 -6.02 2.57; H17 1.54 -6.36 1.92; H18 3.13 -6.84 2.68; H19 1.89 -5.89 3.54; C20 2.94 -2.22 1.89; H21 3.94 -2.15 2.35; C22 2.12 -1.01 2.04; H23 2.65 -0.13 2.41; O24 6.65 -3.56 1.35; Ru(s) 1.07 -0.34 0.09; Ru(s) -0.70 -2.44 0.06; Ru(s) 1.33 -4.11 -0.24; Ru(s) 3.96 -4.66 0.17; Ru(s) 3.14 -2.03 -0.24; Ru(s) 7.74 -4.14 -0.18; Ru(s) 5.79 -2.31 0.07"}}, "notes": ["Whatever has over nine atoms other than H is in a wider cell than the rest. Each energy is taken against its own cell's clean slab."], "run_times": ["a search for a fragment's poses with the learned potential PET-MAD (119 atoms): 775 s on 16 vCPUs (AMD EPYC).", "a search for a step's saddles with the learned potential PET-MAD (120 atoms): 1,702 s on 16 vCPUs (AMD EPYC).", "rev-vdW-DF2 search for a saddle and its ends in our DFT code, with the learned potential PET-MAD choosing the steps, 2 runs (120 atoms): 1,320 to 1,417 s each on 16 vCPUs (AMD EPYC).", "rev-vdW-DF2 relaxation of a slab in our DFT code (96 atoms): 107 s on 16 vCPUs (Intel Xeon).", "rev-vdW-DF2 single point on a slab in our DFT code, with a search for lower electronic states, 3 runs (96 to 120 atoms): 45 to 578 s each on 16 vCPUs (AMD EPYC, Intel Xeon).", "r²SCAN+rVV10 single point on a slab in our DFT code, with a search for lower electronic states, 2 runs (96 to 120 atoms): 422 to 603 s each on 16 vCPUs (Intel Xeon).", "optB88-vdW single point on a slab in our DFT code, with a search for lower electronic states, 2 runs (96 to 120 atoms): 58 to 109 s each on 16 vCPUs (AMD EPYC).", "RPBE single point on a slab in our DFT code, with a search for lower electronic states, 2 runs (96 to 120 atoms): 39 to 74 s each on 16 vCPUs (AMD EPYC).", "searches for saddles and their ends with a learned potential, and not DFT (120 atoms): 15 s on one shared H100.", "rev-vdW-DF2 force constants of an adsorbate by finite differences in our DFT code, 4 runs (120 atoms): 1,296 to 3,106 s each on 16 vCPUs (AMD EPYC, Intel Xeon)."]}